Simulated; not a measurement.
{"material": "amorphous Ti₇₈Hf₁₆Zr₆ oxide", "family": "optical oxide films and glasses", "design": {"base": "Ti", "second": "Hf", "second_percent": 16, "third": "Zr", "third_percent": 6, "fourth": null, "fourth_percent": 0}, "nominal_atomic_percent": {"Hf": 5.33, "O": 66.67, "Ti": 26.0, "Zr": 2.0}, "method": "One cell of this glass, which learned potentials quenched from the melt and DFT then relaxed. One cell's values scatter about the glass's. Springs kept the hot anions from pairing. So fast a quench leaves more disorder than a real glass has, and the composition may really crystallise or unmix. VASP then calculated the cells in r²SCAN+rVV10 at one k-point, without spin. A cell counts as relaxed if no force is over 0.15 eV/Å. A learned potential proposes how the ions follow a strain or a field, and directions in which it slides are pinned. That can leave one cell's modulus a fifth too high. The moduli are Voigt's averages, an upper bound. Neighbours are counted within 1.32 times the cation's usual distance to its three nearest anions, and their means are over the cations. The mean bond length averages each kind of bond's median. The formation energy is from the elements' crystals and molecules, whose runs had their own cutoff and k-meshes, with no correction. The electrons' responses are plain r²SCAN's. The spectrum is of independent electrons on a finer mesh, with the empty bands raised by HSE06's shift. Tauc's line is fitted where α is 30,000 to 200,000 per cm, and no gap is given where it ends well below the cells' lowest transitions. The index is at 633 nm, from ε∞ in a finite field, with that spectrum's dispersion.", "check_against_measurements": {"summary": "Against measurements on dense films and bulk glasses of oxides and oxynitrides, this method's mean error, and its root-mean-square error in a change, were: density 1% low and 5% (45 cases); Young's modulus 18% low and 21% (29 cases); index 1% high and 3% (34 cases); dielectric constant κ 3% low and 37% (76 cases); Tauc gap 13% low and 23% (31 cases, and 1 with no value). Over amorphous materials of all sorts, they were 1% high and 2% for 50 bond lengths, and 1% high and 13% for 53 coordination numbers. No formation energy or thermal conductivity was compared.", "properties": {"density": {"bar": "met", "least_change_taken_as_resolved": "12%"}, "Young's modulus": {"bar": "missed, with an error in a change of 21% (23% among films), against a bar of 11% and 64% for predicting no change", "least_change_taken_as_resolved": "26%"}, "refractive index": {"bar": "missed, with an error in a change of 4.1% among films, against a bar of 3.5% and 19% for predicting no change", "least_change_taken_as_resolved": "7%"}, "dielectric constant κ": {"bar": "missed, with an error in a change of 37% (45% among films), against a bar of 15% and 90% for predicting no change", "least_change_taken_as_resolved": "57%"}, "Tauc gap": {"bar": "missed, with an error in a change of 23%, against a bar of 9% and 39% for predicting no change", "least_change_taken_as_resolved": "26%"}, "mean bond length": {"bar": "missed, with an error in a change of 2.7% among films, against a bar of 2% and 22% for predicting no change", "least_change_taken_as_resolved": "4%"}, "mean coordination number": {"bar": "missed, with an error in a change of 13% (15% among films), against a bar of 10% and 69% for predicting no change", "least_change_taken_as_resolved": "17%"}}}, "atoms_in_the_cell": {"Hf": 6, "O": 68, "Ti": 26, "Zr": 2}, "density_g_per_cm3": 5.147, "youngs_modulus_gpa": 137.536, "mean_coordination": 5.941, "mean_bond_length_angstrom": 1.983, "formation_energy_ev_per_atom": -3.394, "static_dielectric_constant": 31.138, "refractive_index": 2.392, "tauc_gap_ev": 4.055, "bulk_modulus_gpa": 132.571, "shear_modulus_gpa": 51.819, "electronic_dielectric_constant": 5.397, "hse06_gap_between_levels_at_gamma_ev": 4.007, "failures": [], "structure_from_the_learned_potential": {"cubic_cell_side_angstrom": 10.493, "positions_angstrom": {"Hf": [[6.754, 7.537, 6.793], [0.035, 3.443, 0.284], [10.005, 4.409, 3.955], [1.632, 6.872, 5.296], [4.582, 4.606, 6.412], [2.024, 5.369, 8.514]], "O": [[1.497, 7.645, 1.329], [9.416, 9.464, 8.412], [4.672, 4.806, 4.406], [6.71, 6.966, 10.43], [4.095, 7.53, 1.365], [0.864, 2.824, 3.818], [8.821, 6.746, 1.001], [6.677, 3.429, 5.032], [9.306, 1.319, 7.033], [1.844, 2.95, 1.195], [4.57, 8.225, 9.302], [10.044, 6.283, 4.97], [3.331, 7.143, 4.083], [10.316, 1.398, 10.048], [2.017, 7.58, 8.872], [7.621, 1.672, 10.46], [4.247, 0.297, 8.047], [0.89, 5.319, 10.223], [8.463, 9.435, 0.285], [5.728, 10.305, 0.251], [8.562, 4.039, 10.383], [2.458, 9.763, 0.505], [5.516, 6.007, 7.595], [5.697, 1.411, 3.408], [1.319, 10.063, 7.855], [3.954, 0.335, 5.245], [3.297, 9.475, 3.254], [6.717, 0.571, 8.045], [9.097, 10.36, 4.157], [3.513, 3.998, 8.147], [8.38, 6.679, 8.005], [1.012, 0.292, 4.896], [0.707, 3.543, 8.677], [7.01, 8.682, 8.537], [0.561, 6.23, 7.328], [6.28, 3.374, 1.886], [8.316, 7.896, 3.602], [5.444, 9.17, 6.48], [4.857, 2.482, 6.701], [2.205, 1.733, 6.903], [9.495, 4.033, 6.104], [3.409, 4.929, 1.995], [5.279, 2.305, 9.603], [5.858, 9.433, 3.777], [7.664, 6.017, 5.716], [0.224, 8.371, 6.213], [5.706, 7.234, 4.975], [9.783, 2.126, 1.863], [1.947, 0.811, 2.557], [2.806, 8.612, 5.946], [9.015, 2.41, 4.306], [10.416, 10.156, 1.993], [2.44, 1.638, 9.473], [8.165, 8.875, 6.053], [8.198, 5.062, 3.149], [1.56, 5.129, 4.077], [4.19, 1.312, 1.459], [6.078, 6.168, 2.495], [0.036, 4.842, 1.95], [7.46, 3.328, 7.682], [10.212, 7.585, 9.729], [0.774, 8.245, 3.735], [6.09, 4.661, 9.986], [7.593, 0.564, 2.106], [3.54, 5.974, 9.856], [2.912, 5.713, 6.497], [3.577, 2.691, 3.665], [7.095, 0.882, 5.638]], "Ti": [[2.171, 10.466, 6.168], [0.492, 8.376, 8.089], [7.269, 6.502, 3.947], [6.187, 1.401, 1.167], [5.383, 0.654, 6.541], [2.551, 1.196, 0.754], [5.54, 3.34, 3.58], [2.277, 3.803, 2.907], [9.335, 5.765, 6.692], [8.367, 7.92, 9.821], [7.042, 3.143, 9.367], [4.231, 6.322, 2.711], [1.557, 9.287, 2.365], [4.376, 8.639, 4.854], [10.411, 1.266, 3.44], [5.564, 9.803, 9.082], [3.8, 0.773, 3.351], [9.129, 0.546, 0.807], [0.152, 6.517, 0.85], [3.056, 8.033, 10.439], [8.251, 10.268, 7.318], [9.639, 8.667, 4.649], [8.122, 2.657, 5.918], [5.261, 6.284, 9.447], [7.152, 0.092, 3.861], [3.88, 2.195, 8.435]], "Zr": [[0.602, 1.613, 8.117], [7.377, 5.276, 1.089]]}}, "structure_relaxed_by_dft": {"cubic_cell_side_angstrom": 10.498, "positions_angstrom": {"Hf": [[6.741, 7.541, 6.788], [0.035, 3.45, 0.29], [10.014, 4.411, 3.973], [1.635, 6.893, 5.301], [4.558, 4.618, 6.433], [2.012, 5.383, 8.525]], "O": [[1.519, 7.631, 1.343], [9.402, 9.429, 8.391], [4.692, 4.803, 4.429], [6.709, 6.952, 10.432], [4.131, 7.566, 1.382], [0.883, 2.844, 3.802], [8.828, 6.724, 1.002], [6.724, 3.4, 4.991], [9.311, 1.309, 7.039], [1.853, 2.959, 1.177], [4.57, 8.223, 9.306], [10.034, 6.317, 4.982], [3.332, 7.161, 4.095], [10.296, 1.407, 10.037], [2.024, 7.596, 8.872], [7.622, 1.662, 10.468], [4.252, 0.308, 8.033], [0.868, 5.325, 10.227], [8.457, 9.443, 0.258], [5.749, 10.299, 0.239], [8.568, 4.02, 10.39], [2.469, 9.76, 0.509], [5.513, 6.012, 7.604], [5.687, 1.408, 3.408], [1.299, 10.088, 7.855], [3.965, 0.359, 5.248], [3.304, 9.504, 3.258], [6.72, 0.561, 8.045], [9.119, 10.325, 4.144], [3.52, 4.013, 8.181], [8.382, 6.697, 8.01], [1.046, 0.352, 4.903], [0.731, 3.555, 8.682], [6.997, 8.676, 8.523], [0.546, 6.257, 7.345], [6.28, 3.35, 1.864], [8.282, 7.864, 3.591], [5.439, 9.178, 6.481], [4.867, 2.501, 6.7], [2.238, 1.751, 6.929], [9.493, 4.046, 6.108], [3.408, 4.975, 2.004], [5.275, 2.292, 9.594], [5.883, 9.444, 3.805], [7.649, 5.993, 5.732], [0.22, 8.393, 6.209], [5.707, 7.239, 4.961], [9.8, 2.109, 1.867], [1.928, 0.808, 2.543], [2.804, 8.646, 5.943], [9.067, 2.389, 4.331], [10.418, 10.14, 1.973], [2.436, 1.625, 9.486], [8.156, 8.861, 6.041], [8.221, 5.039, 3.151], [1.543, 5.163, 4.091], [4.187, 1.293, 1.458], [6.083, 6.116, 2.5], [0.076, 4.824, 1.969], [7.457, 3.301, 7.679], [10.225, 7.603, 9.753], [0.783, 8.275, 3.75], [6.093, 4.648, 9.979], [7.595, 0.564, 2.104], [3.528, 5.994, 9.883], [2.895, 5.726, 6.519], [3.575, 2.721, 3.613], [7.11, 0.869, 5.646]], "Ti": [[2.183, 10.491, 6.188], [0.492, 8.372, 8.094], [7.255, 6.462, 3.962], [6.173, 1.379, 1.17], [5.391, 0.68, 6.543], [2.543, 1.189, 0.765], [5.547, 3.345, 3.571], [2.243, 3.849, 2.876], [9.328, 5.784, 6.705], [8.362, 7.92, 9.82], [7.037, 3.117, 9.375], [4.243, 6.354, 2.722], [1.555, 9.288, 2.355], [4.378, 8.665, 4.856], [10.441, 1.26, 3.454], [5.555, 9.8, 9.074], [3.792, 0.807, 3.374], [9.129, 0.552, 0.804], [0.151, 6.528, 0.855], [3.073, 8.028, 10.453], [8.246, 10.264, 7.304], [9.62, 8.613, 4.641], [8.14, 2.653, 5.929], [5.259, 6.261, 9.459], [7.181, 0.091, 3.861], [3.851, 2.206, 8.438]], "Zr": [[0.598, 1.626, 8.128], [7.386, 5.259, 1.087]]}}, "run_times": ["melt and quench on the learned potential PET-MAD-S 1.6 (with VASP's single points, to correct its pressure), 6 runs (99 to 102 atoms): 6,314 to 12,622 s each on 4 vCPUs (AMD EPYC).", "r²SCAN+rVV10 relaxation in VASP, 6 runs (99 to 102 atoms): 418 to 2,567 s each on 16 vCPUs (AMD EPYC, Intel Xeon).", "r²SCAN response to a field in VASP, 4 runs (99 to 102 atoms): 924 to 2,226 s each on 16 vCPUs (AMD EPYC, Intel Xeon).", "r²SCAN+rVV10 force constants in VASP, 4 runs (99 to 102 atoms): 579 to 912 s each on 16 vCPUs (AMD EPYC, Intel Xeon).", "r²SCAN+rVV10 elastic constants in VASP, 6 runs (99 to 102 atoms): 1,391 to 4,334 s each on 16 vCPUs (AMD EPYC, Intel Xeon).", "HSE06 levels in VASP, 4 runs (99 to 102 atoms): 203 to 434 s each on 16 vCPUs (AMD EPYC, Intel Xeon).", "r²SCAN optical spectrum in VASP, 4 runs (99 to 102 atoms): 825 to 1,357 s each on 16 vCPUs (AMD EPYC, Intel Xeon)."]}